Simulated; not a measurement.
{"formula": "CuZnGe2O6", "space_group": "C2/c", "property": "magnetic ground state among collinear orders", "method": {"name": "r²SCAN", "program": "dft", "known_error": "On insulators without a U in our tests, it told rightly whether a magnet has a net moment or is an antiferromagnet in 124 of 135, missed measured ordered moments by 0.4 μB on average, and gave an order to 9 of 22 that really have none. Its competing phases and elements may have used any of our builds. Put on one zero, their energies agreed within 0.13 meV per atom in nine of ten, but about one magnetic run in fifty ended in another state."}, "notes": ["The moments are spins alone, and a site's is that within a sphere whose radius is about 0.4 of its atom's shortest bond.", "A label such as O1 counts that element's sites, in the structure's order."], "caution": "Some of these results are doubtful; see the notes after them.", "values": {"magnetic_order": "antiferromagnetic", "kind_of_order_is_decided_in_this_method": true, "net_moment_μB_per_formula_unit": 0.0, "site_moments_μB": {"Cu": [0.71, -0.71], "O1": [0.04, -0.04]}, "list_of_orders": [{"order": "spins opposed in none of the Cu–Cu pairs at 3.12 Å and all at 5.67 Å", "energy_meV_per_magnetic_atom": -1.6}, {"order": "the ground state's order (spins opposed in all of the Cu–Cu pairs at 3.12 Å and all at 5.67 Å)", "energy_meV_per_magnetic_atom": -1.4}, {"order": "spins opposed in half of the Cu–Cu pairs at 3.12 Å and all at 5.67 Å", "energy_meV_per_magnetic_atom": -1.3}, {"order": "spins opposed in none of the Cu–Cu pairs at 3.12 Å and half at 5.67 Å", "energy_meV_per_magnetic_atom": -0.8}, {"order": "parallel spins", "energy_meV_per_magnetic_atom": 0}]}, "structure": {"cell": {"a": 9.838, "b": 9.302, "c": 5.139, "beta": 105.72}, "sites": [["Cu", "4e", 0, 0.0956, 0.25], ["Zn", "4e", 0, 0.7392, 0.25], ["Ge", "8f", 0.2009, 0.4079, 0.2856], ["O", "8f", 0.1132, 0.0924, 0.6206], ["O", "8f", 0.1191, 0.2587, 0.1162], ["O", "8f", 0.1439, 0.4362, 0.582]], "relaxed_in": "r²SCAN", "starting_structure": "a calculated one from the Alexandria database"}, "ground_state": {"method": "r²SCAN", "program": "dft", "energy_above_hull_meV_per_atom": 62}, "notes_on_the_results": {"notes": ["By their coarse meshes of k-points, the list's energies can be several meV off.", "Spins are opposed in all of the Cu–Cu pairs at 3.12 Å. The spins form alternating (001) layers, 2.5 Å apart.", "This is the lowest state found from 16 collinear starts. The list's distances and energies, per Cu, are from rougher runs with fewer k-points, on the structure relaxed from parallel spins. With the full k-points, and relaxed only where that promised a gain, this state lies 1.4 meV per Cu below parallel spins. Relaxing this order promised next to no gain, so its structure is the one to which the parallel start relaxed. The order that is lowest in the list has no final run to set against this one, so the pattern of the opposed spins is in doubt. The list leaves out further states, from −0.4 up.", "Without a U, the gap in r²SCAN of a compound with moments on an open d shell can be several times too narrow."]}}